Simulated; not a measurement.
{"formula": "EuAg4In8", "space_group": "I4/mmm", "property": "orbital make-up of the electronic states", "method": {"name": "r²SCAN, with Löwdin's projections of the states", "program": "our DFT code", "known_error": "In our tests on 61 crystals, our DFT code and VASP agreed within 0.05 eV on a centre and 1 point on a share nine times in ten, but another choice of orbitals often changes a share by 10 to 60% of itself, and typically moves a centre by 0.1 eV, or by 0.3 for an early metal's d and 0.7 for a metal's p."}, "notes": ["Our DFT code projects the states on free atoms' orbitals, made orthogonal by Löwdin's method, and our own script averages over energy, so counts and shares are approximate.", "A shell's centre is the mean energy of the middle 80% of its filled states, over all its element's atoms, and its marks are the means around their 10% and 90% points. Its count includes its share of the bonds, so a formally empty shell has one too.", "Energies are from the Fermi level, and states are counted down to −12 eV, or −17 for Eu 5d, In 5s and In 5p. A shell may have gaps between its marks, so its centre is a mean and needn't be a level. Weight in a distant band can pull a mark far out, and the centre too.", "Densities of states are of both spins, and are converged to about 5%, except beside narrow peaks and in dips. Those at the Fermi level are averaged over about 0.1 eV, so beside a steep edge they take in its tail.", "The rest of the states lies in shells that aren't named, such as most elements' outer s, or in no orbital, as between the atoms. Most metals' empty p shells aren't projected on, so their neighbours' counts and shares take in part of that weight.", "The d shell of Eu is wide enough to take in part of the neighbours' states, so its weight in the filled states and at the Fermi level can be too high.", "These states are calculated without spin–orbit coupling, which would split Eu 4f and In 5p.", "The remaining notes are on the crystal's structure and ground state.", "r²SCAN puts Eu's filled 4f levels too high, which narrows the gap of a compound of divalent Eu or closes it, and its volume can be 5% too small.", "r²SCAN can choose the wrong magnetic order in a metal."], "caution": "The crystal's structure or ground state is in some doubt; see the notes after the results.", "structure": {"cell": {"a": 10.027, "c": 5.876}, "sites": [["Eu", "2a", 0, 0, 0], ["Ag", "8f", 0.25, 0.25, 0.25], ["In", "8i", 0.3459, 0, 0], ["In", "8j", 0.2846, 0.5, 0]], "relaxed_in": "r²SCAN", "starting_structure": "a measured one from the Crystallography Open Database"}, "values": {"filled_shells": {"Eu 5d": {"electrons_per_atom": 1.7, "centre_eV": -2.75, "lower_mark_eV": -7.3, "upper_mark_eV": -0.5}, "Eu 4f": {"electrons_per_atom": 6.9, "centre_eV": -0.56, "lower_mark_eV": -0.7, "upper_mark_eV": -0.5}, "Ag 4d": {"electrons_per_atom": 9.8, "centre_eV": -5.48, "lower_mark_eV": -6.4, "upper_mark_eV": -4.4}, "In 5s": {"electrons_per_atom": 1.2, "centre_eV": -5.57, "lower_mark_eV": -8.9, "upper_mark_eV": -1.3}, "In 5p": {"electrons_per_atom": 2.1, "centre_eV": -3.56, "lower_mark_eV": -7.6, "upper_mark_eV": -0.7}}, "states_at_the_fermi_level_per_eV_per_atom": 0.35, "mean_states_per_eV_per_atom_in_ranges_from_the_fermi_level": {"−1.5 to 0 eV": 0.68, "−0.3 to 0 eV": 0.34, "0 to 0.3 eV": 0.33, "0 to 1.5 eV": 0.37}, "shares_at_the_fermi_level_percent": {"In 5p": 48, "In 5s": 22, "Eu 5d": 9, "Eu 4f": 7, "Ag 4d": 5, "the rest": 9}, "states_at_the_fermi_level_per_eV_per_atom_of_its_element": {"Eu 5d": 0.42, "Eu 4f": 0.31, "Ag 4d": 0.052, "In 5s": 0.13, "In 5p": 0.28}}, "ground_state": {"method": "r²SCAN", "program": "our DFT code", "energy_above_hull_meV_per_atom": 27, "magnetic_order": "antiferromagnetic"}, "notes_on_the_results": {"notes": ["Within 1.5 eV of the Fermi level the density of states, per eV and atom and averaged over about 0.1 eV, is highest (2.59) at −0.55 eV. It stays above half of that from −0.68 to −0.43 eV. Within 1.5 eV of the Fermi level it is lowest (0.29) at +0.30 eV.", "The remaining notes are on the crystal's structure and ground state.", "Its volume ends 7% larger than in the measured structure from which it began, which is beyond the usual error."]}, "run_times": {"this_property": ["Our DFT code, r²SCAN single point with density of states (26 atoms, 96 k-points, 539-point k-mesh for the density of states, spin-polarised): 3.9 min on 16 vCPUs (AMD EPYC)."]}}